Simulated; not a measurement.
{"formula": "ZnNi2WO6", "space_group": "R3", "property": "dielectric response", "method": {"name": "r²SCAN+U (U = 2.4 eV on Ni and 3 eV on W) finite displacements for the vibrations and the Born charges, by forces and Berry phases, and HSE06 perturbation theory for the electronic permittivity, at 0 K, in its magnetic order", "program": "dft", "known_error": "In our tests of this method on magnetic insulators in which HSE06 gave a value, most of them with a U, the electronic permittivity was typically 5% from the measured one (12 crystals, whose mean errors reached 10%), and the static one typically 7% (15, many measured at room temperature, whose mean errors reached 21%)."}, "notes": ["Perturbation theory here doesn't take r²SCAN with spin, so the electronic permittivity is HSE06's, on the same structure.", "The indices and the reflectance, at normal incidence, hold well below the gap and above the vibrations, and the polarisability is by Clausius and Mossotti's relation. A single permittivity is a mean over directions, and the single index and the reflectance follow from the mean electronic permittivity. The principal indices are listed lowest first, and the birefringence is their spread.", "Tensors have x along a and y in the plane of a and b, and a Born tensor is that of the atom at its site's listed position, with a row for each direction of the field. An element's sites are numbered in the structure's order.", "The listed frequencies are harmonic, at Γ and transverse, with each degenerate set given once. Stability away from Γ wasn't calculated.", "The static permittivity is for a cell that keeps its shape, so it leaves out any part from a piezoelectric strain.", "The values leave out spin–orbit coupling.", "The remaining notes are on the crystal's structure and ground state.", "In our tests on oxides of divalent Mn or Ni, the gap in r²SCAN with a U was mostly too narrow, by up to 1.8 eV.", "r²SCAN+U can choose the wrong magnetic order, or give one to a crystal that really has none."], "structure": {"cell": {"a": 5.122, "c": 13.944}, "sites": [["Zn", "3a", 0, 0, 0], ["Ni", "3a", 0, 0, 0.2232], ["Ni", "3a", 0, 0, 0.724], ["W", "3a", 0, 0, 0.522], ["O", "9b", 0.0216, 0.6843, 0.1286], ["O", "9b", 0.0441, 0.3734, 0.2879]], "relaxed_in": "r²SCAN+U (U = 2.4 eV on Ni and 3 eV on W)", "starting_structure": "a calculated one, made by putting other elements into a structure from the Materials Project or the Crystallography Open Database and relaxing it with the learned potential PET-OMat"}, "values": {"static_permittivity": 18.9, "electronic_permittivity": 4.75, "ionic_permittivity": 14.2, "refractive_index": 2.18, "principal_refractive_indices": [2.128, 2.204, 2.204], "birefringence": 0.075, "reflectance_below_the_gap": 0.138, "electronic_polarisability_Å3_per_formula_unit": 14.0, "static_permittivity_tensor": [[14.1, 0, 0], [0, 14.1, 0], [0, 0, 28.5]], "electronic_permittivity_tensor": [[4.86, 0, 0], [0, 4.86, 0], [0, 0, 4.53]], "born_charges_e": [{"site": "Zn", "mean": 2.59, "tensor": [[2.62, -0.4, 0], [0.4, 2.62, 0], [0, 0, 2.52]]}, {"site": "Ni1", "mean": 1.99, "tensor": [[2.32, -0.1, 0], [0.1, 2.32, 0], [0, 0, 1.32]]}, {"site": "Ni2", "mean": 2.14, "tensor": [[1.89, 0.24, 0], [-0.24, 1.89, 0], [0, 0, 2.63]]}, {"site": "W", "mean": 6.92, "tensor": [[7.26, 0.24, 0], [-0.24, 7.26, 0], [0, 0, 6.23]]}, {"site": "O1", "mean": -2.29, "tensor": [[-3.43, 0.25, -0.95], [0.16, -1.5, -0.22], [-1.23, -0.18, -1.96]]}, {"site": "O2", "mean": -2.25, "tensor": [[-1.89, -0.52, 0.59], [-0.44, -2.58, 0.37], [0.48, 0.31, -2.28]]}], "infrared_active_frequencies_cm-1": [83, 156, 174, 191, 233, 265, 270, 313, 334, 377, 396, 427, 454, 538, 588, 608, 668, 811], "permittivity_that_each_adds": [5.46, 0.42, 0.0, 1.55, 0.2, 0.53, 0.43, 0.48, 1.02, 0.62, 1.34, 0.0, 0.93, 0.24, 0.05, 0.19, 0.69, 0.04], "other_optical_frequencies_cm-1": [], "highest_polar_longitudinal_frequency_cm-1": 831}, "ground_state": {"method": "r²SCAN+U", "program": "dft", "energy_above_hull_meV_per_atom": 50, "magnetic_order": "antiferromagnetic"}, "notes_on_the_results": {"notes": ["Of the 14.2 that the ions add to the mean permittivity, 5.46 comes from the vibration at 83 cm⁻¹ (kinetic energy 79% Zn and 14% O), 1.55 from that at 191 cm⁻¹ (38% Ni, 31% Zn and 23% O) and 1.34 from that at 396 cm⁻¹ (87% O and 11% Ni). The polar vibrations' mean frequency, weighted by what each adds and taken over inverse squares, is 126 cm⁻¹.", "The lowest optical vibration's kinetic energy is 79% Zn and 14% O, and the highest one's 99% O.", "For comparison, the crystal was relaxed again and calculated wholly in PBEsol, with a U of 6.2 eV on Ni and 6.2 eV on W. Its volume there is 0.1% smaller. Its gap on the k-mesh is then 2.81 eV. That gives a mean electronic permittivity of 5.39 and a static one of 21.0, with the lowest vibration at 77 cm⁻¹. That relaxation, and any run in PBEsol with phonons or Berry phases, count in this record's times, but not in its values."]}, "run_times": {"this_property": ["r²SCAN+U finite-difference Γ-point phonons with their ground state (20 atoms, 81 k-points, spin-polarised): 6.4 min on 16 vCPUs (Intel Xeon).", "r²SCAN+U single point with Berry-phase polarisation, 21 runs (20 atoms, 6×6×6 k-mesh, spin-polarised): 20 s to 2.5 min each on 16 vCPUs (Intel Xeon), summing to 29 min.", "HSE06 single point (20 atoms, 25 k-points, spin-polarised): 32 s on 16 vCPUs (Intel Xeon).", "HSE06 DFPT permittivity and Born charges with their ground state (20 atoms, 25 k-points, further k-points of its own for the field's response, spin-polarised): 6.6 min on 32 vCPUs (Intel Xeon).", "PBEsol+U single point (20 atoms, 49 k-points, spin-polarised): 22 s on 4 vCPUs (Intel Xeon).", "PBEsol+U single point (20 atoms, 242 k-points, spin-polarised): 15 s on 16 vCPUs (Intel Xeon).", "PBEsol+U relaxation (20 atoms, 49 k-points, spin-polarised, 6 steps): 18 s on 16 vCPUs (AMD EPYC).", "PBEsol+U single point with band energies, 3 runs (20 atoms, 242 k-points, spin-polarised): from 22 s (bands at 15 k-points) to 24 s (bands at 47 k-points) on 16 vCPUs (Intel Xeon), summing to 69 s.", "PBEsol+U DFPT Γ-point phonons, permittivity and Born charges with their ground state (20 atoms, 81 k-points, further k-points of its own for the field's response, spin-polarised): 2.7 min on 16 vCPUs (Intel Xeon).", "Together these used 14 vCPU-hours."]}}